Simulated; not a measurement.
{"formula": "MnTe2", "space_group": "R-3m", "property": "optical response and colour of a metal", "method": {"name": "r²SCAN+rVV10", "program": "dft", "known_error": "In our tests on 21 metals, its reflectance near 633 nm missed the measured one by 4 percentage points in the median, but by 19 to 28 in copper, TiN and AuAl₂, and in an earlier test by 38 in VN."}, "notes": ["The spectrum is that of independent particles, without local fields or spin–orbit coupling. The free electrons' damping isn't calculated, but taken as 0.1 eV. The transitions between bands are smeared by 0.1 eV, and their lifetimes, which would smooth peaks and dips, are left out.", "A reflectance is a flat surface's at normal incidence, and the colour is that of its mirror reflection in daylight. They and ε are means over polarisations. The film is free-standing and has that mean ε, and the sunlight is AM1.5G. The sphere is far smaller than the wavelength, and a value for a range is a mean over photon energy. The dip is the lowest clear local minimum from 390 to 750 nm, and its place is only rough.", "These are the figures of the magnetic order that is given, and can change much with that order. The plasma energy and colour can be far off if the moments are false. Local fields would change ε most for light polarised perpendicular to its layers.", "The lowest plasmon is taken as the first energy at which ε₁ rises through zero with an ε₂ under 2, or under 5 if that zero is sharp. The strongest peak of energy loss can lie far higher. Over 8 eV ε₁ often grazes zero, so the plasmon can be many eV wide, and another zero could have counted. Its energy hasn't been tested against measurement.", "The remaining notes are on the crystal's structure and ground state.", "r²SCAN+rVV10 can give a metal moments that are too large, or that the real one lacks, and can choose the wrong order.", "r²SCAN's large moments on Mn made several metals' volumes over 5% too large in our tests."], "caution": "The crystal's structure or ground state is in some doubt; see the notes after the results.", "structure": {"cell": {"a": 3.852, "c": 18.844}, "sites": [["Mn", "3a", 0, 0, 0], ["Te", "6c", 0, 0, 0.2516]], "relaxed_in": "r²SCAN+rVV10", "starting_structure": "a calculated one from the Open Quantum Materials Database"}, "values": {"unscreened_plasma_energy_of_free_electrons_eV": 3.86, "least_unscreened_plasma_energy_over_polarisations_eV": 3.37, "polarisation_of_plasmon_and_onset": "across c", "lowest_plasmon_eV": 17.33, "interband_onset_eV": null, "reflectance_percent": {"450 nm": 41, "550 nm": 45, "633 nm": 45, "650 nm": 45}, "permittivity_at_633_nm": {"ε1": 1.5, "ε2": 13}, "dip_in_reflectance": {"wavelength_nm": 580, "reflectance_percent": 43}, "interband_ε2": {"0.5 eV": 27, "0.75 eV": 21, "1 eV": 16, "1.25 eV": 18, "1.5 eV": 14, "2 eV": 12, "3 eV": 9.1, "5 eV": 7.4}, "colour_CIELAB": {"L*": 73, "a*": -3, "b*": 3, "C*": 4}, "sunlight_absorbed_by_an_opaque_piece_percent": 51, "daylight_through_a_10_nm_film_percent": 33, "width_of_hyperbolic_range_eV": 0.0, "absorption_of_a_small_sphere_in_water_um2_per_um3": {"400 to 700 nm": 21, "700 to 1350 nm": 8.5}, "mean_interband_ε2_from_800_to_2500_nm": 19}, "ground_state": {"method": "r²SCAN+rVV10", "program": "dft", "energy_above_hull_meV_per_atom": 12, "magnetic_order": "ferromagnetic"}, "notes_on_the_results": {"notes": ["The free electrons' plasma energy is 3.86 eV (4.1 across c and 3.4 along c). The plasmon is given for light polarised across c, where the crystal conducts best. That polarisation's ε₁ first rises through zero at 1.12 eV, but with an ε₂ of 20 that is too damped to count as a plasmon. The lowest zero that is sharp, or has little loss, is the plasmon at 17.33 eV.", "For light polarised across c, the ε₂ of the transitions between bands is already over 1 at 0.3 eV, the lowest energy that is looked at, so no onset is given. A clear window, in which it stays under 1 just above the plasmon, is looked for only where the plasmon lies under 5 eV.", "At 633 nm, by axis, ε is −0.90 + 14i across c and 6.3 + 10i along c. Depending on the polarisation, it reflects 49% across c and 37% along c, a contrast of 12 points.", "The absorption of a small sphere of it in water has no strong, clear peak between 0.5 and 5 eV, but rises to 55 μm² per μm³ by 5 eV. The sphere's plasmon needs ε₁ near −3.5 and a small ε₂.", "From 2.42 eV to 4.19 eV, ε₁ is negative for one polarisation and positive for another, and that is the widest of several such stretches. But to count as hyperbolic it has to be larger in size than ε₂ in both, and no such range is 0.05 eV wide. Within that stretch it comes nearest at 2.70 eV, where ε is −1.7 + 9.8i across c and 1.5 + 8.6i along c.", "The remaining notes are on the crystal's structure and ground state.", "The crystal's relaxation began in space group C2/m with 3 atoms in the primitive cell, and ended within 0.03 Å of the higher symmetry of space group R-3m.", "The crystal lies 12 meV per atom above another structure of this formula, one built by analogy with a form of VTe₂, in space group P-3m1.", "Another structure of this formula, a measured one (COD 1011352) in space group Pa-3, lies 7 meV per atom below the crystal."]}, "run_times": {"this_property": ["r²SCAN+rVV10 single point with independent-particle optics (3 atoms, 2,890 k-points, 54 bands, k·p interpolation between the k-points, spin-polarised): 74 s on 16 vCPUs (Intel Xeon)."]}}